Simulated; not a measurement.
{"material": "amorphous Si₅₆Al₂₃Mg₂₁ oxide", "nominal_atomic_percent": {"Al": 8.6, "Mg": 7.85, "O": 62.62, "Si": 20.93}, "how_its_cells_were_made": "The learned potential PET-MAD-S 1.6 cooled 6 melts of about 100 atoms (starting temperature 3800 to 4400 K) at 83 to 97 K/ps, with its pressure corrected to DFT's, to 45% of their starting temperature, and then to 300 K in a few ps. VASP, in r²SCAN+rVV10 without spin, then relaxed each glass's atoms and volume at 0 K. Springs kept the hot anions from pairing. So fast a quench leaves more disorder than a real glass has, and the composition may really crystallise or unmix.", "cell": "Number 6 of 6. One cell's values scatter about the glass's.", "atoms_in_the_cell": {"Al": 10, "Mg": 7, "O": 64, "Si": 21}, "structure": {"method": "A learned potential's quench, last relaxed in r²SCAN+rVV10 by our DFT code.", "cubic_cell_side_angstrom": 10.989, "positions_angstrom": {"Al": [[0.95, 0.4, 2.8], [6.05, 2.84, 2.57], [0.01, 3.66, 7.49], [6.71, 10.49, 2.4], [5.41, 6.94, 1.22], [2.41, 0.01, 9.13], [3.63, 3.87, 3.68], [4.67, 4.74, 8.51], [3.32, 7.09, 10.34], [1.98, 1.96, 0.38]], "Mg": [[10.57, 0.44, 9.12], [5.31, 1.45, 7.93], [1.56, 4.6, 9.53], [10.11, 0.16, 4.85], [3.58, 9.54, 1.35], [6.56, 3.08, 10.23], [2.99, 6.93, 7.44]], "O": [[2.07, 7.9, 0.4], [10.53, 8.73, 0.95], [4.08, 5.26, 4.55], [5.99, 9.88, 9.03], [2.39, 3.76, 0.17], [1.16, 10.1, 8.26], [4.92, 8.05, 10.84], [0.69, 5.44, 7.28], [0.77, 1.19, 4.36], [6.29, 9.51, 3.79], [3.58, 10.18, 10.21], [9.41, 8.24, 3.3], [3.72, 8.17, 8.76], [7.41, 1.69, 7.56], [6.39, 1.07, 3.26], [4.74, 7.96, 2.45], [1.97, 3.48, 3.67], [10.04, 7.47, 7.57], [10.16, 2.0, 7.95], [9.11, 5.72, 3.13], [8.83, 6.07, 9.53], [8.42, 0.9, 5.14], [10.43, 10.52, 2.94], [3.93, 5.98, 0.71], [3.95, 0.36, 4.23], [7.91, 8.31, 8.92], [8.34, 2.79, 9.78], [3.11, 5.75, 9.15], [5.87, 7.07, 4.85], [1.33, 1.04, 10.01], [7.32, 3.96, 2.64], [3.59, 1.38, 0.74], [4.87, 4.12, 10.3], [5.41, 10.6, 1.14], [0.15, 6.25, 10.87], [4.97, 2.75, 4.12], [9.06, 4.78, 0.73], [7.77, 6.37, 7.14], [10.56, 9.84, 6.14], [6.14, 2.16, 0.98], [10.7, 6.65, 5.04], [5.5, 1.35, 9.8], [2.61, 2.34, 5.83], [3.89, 8.74, 4.71], [2.15, 10.2, 5.78], [8.19, 9.97, 1.69], [0.94, 1.56, 1.62], [3.3, 0.94, 7.95], [0.15, 3.32, 5.76], [6.44, 4.47, 8.44], [4.4, 3.86, 2.03], [1.66, 3.18, 8.15], [7.5, 10.13, 7.01], [10.67, 4.22, 9.44], [2.25, 10.08, 2.96], [4.26, 3.22, 7.69], [6.48, 4.65, 5.78], [8.72, 3.91, 7.3], [5.83, 0.87, 5.95], [6.95, 6.25, 1.45], [1.39, 7.89, 6.71], [8.74, 10.78, 9.27], [4.6, 5.93, 7.02], [0.49, 6.85, 2.46]], "Si": [[9.87, 5.23, 10.4], [8.66, 2.52, 8.28], [7.64, 9.86, 8.62], [2.87, 2.44, 7.4], [8.09, 5.19, 1.99], [4.71, 9.15, 9.6], [3.87, 4.33, 0.56], [9.59, 9.38, 2.16], [10.2, 6.84, 3.51], [0.57, 7.45, 0.94], [7.46, 0.59, 6.31], [5.26, 5.71, 5.53], [0.99, 9.55, 6.72], [3.0, 10.06, 4.44], [7.36, 4.82, 7.15], [8.66, 7.07, 8.29], [0.13, 6.78, 6.59], [5.28, 1.19, 4.46], [1.28, 2.65, 4.88], [5.11, 1.05, 0.34], [5.28, 8.29, 3.97]]}}, "density": {"method": "The volume that VASP's r²SCAN+rVV10 gave after the learned potential's quench.", "known_error": "It was 4% from the measured density (root mean square) in 45 oxide glasses and dense films.", "g_per_cm3": 2.57}, "thermal_conductivity": {"method": "Calculated by the harmonic theory of Allen and Feldman, in r²SCAN+rVV10 without spin, by our plane-wave PAW DFT code. That relaxed the cell's atoms again at its volume, to 0.003 eV/Å, and found its force constants by perturbation theory, at 500 eV and Γ. They were interpolated to 4×4×4 wavevectors, with the long-ranged forces of the Born charges. A mode's diffusivity sums its couplings to the others by the heat flux, and we gave that sum's delta function a Gaussian's standard deviation of 1.4 meV, which is four spacings of the lower half of the modes. The modes have Bose–Einstein statistics, and the structure is frozen at every temperature. Anharmonicity, the long free paths of sound waves, any electrons' heat and a film's interfaces are left out.", "known_error": "It usually reads low, and it failed its check on films. For about 55 bulk oxide glasses at room temperature, it gave a median 0.8 of the measured value, and 0.65 to 1.1 for eight in ten. About a quarter of those were measured as diffusivities, which we multiplied by our own heat capacities. For 19 oxide and nitride films the median was 0.8 too, but that range was 0.5 to 1.6, and it predicted the changes between one laboratory's films no better than assuming none. In–Zn and In–Ga–Zn oxides read 0.45 to 0.75, and no oxide of Hf or Zr could be checked. Other temperatures are nearly unchecked, and the cold values can be much lower still, as Si₃N₄'s was at 100 K.", "at_300_k_w_per_m_k": 1.02, "along_x_y_and_z_at_300_k_w_per_m_k": [1.06, 1.06, 0.945], "by_temperature_w_per_m_k": {"100 K": 0.483, "150 K": 0.69, "200 K": 0.836, "250 K": 0.941, "300 K": 1.02, "400 K": 1.12, "500 K": 1.19, "600 K": 1.23}}, "dielectric_response": {"method": "Perturbation theory in r²SCAN+rVV10 by our DFT code, on a shifted 2×2×2 mesh, with the ions' part from the harmonic modes at Γ. One soft mode can dominate that part in a cell.", "known_error": "These weren't themselves checked against measurements. In 356 oxide cells both constants were a median 2% above those of a method in VASP, whose static constant erred by about 25% against measured oxides. That one was 1.6 to 1.8 times too high for five of nine films with much La or Zr, and only 0.4 to 0.6 of the four highest measured constants, those of Nb₂O₅, SrTa₂O₆, LaLuO₃ and a bismuth borate.", "electronic_dielectric_constant": 2.4, "static_dielectric_constant": 6.0, "mean_born_charges_e": {"Al": 2.69, "Mg": 2.03, "O": -1.67, "Si": 3.14}}, "run_times": ["r²SCAN+rVV10 relaxation, perturbation theory with a field and Allen–Feldman sums in our DFT code (102 atoms): 387 s on 16 vCPUs (AMD EPYC)."]}